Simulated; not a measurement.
{"formula": "ScIrSi2", "space_group": "Pnma", "property": "Mössbauer parameters", "of": {"nucleus": "193Ir"}, "method": {"name": "r²SCAN", "program": "dft", "known_error": "These runs use's own PAW data, which differ from the ground state's."}, "notes": ["Spin–orbit coupling is left out, which can move the gradients at and beside Ir. In our tests it moved some heavy elements' by next to nothing, and Bi's in Bi₂Se₃ by over half."], "structure": {"cell": {"a": 6.321, "b": 4.047, "c": 9.522}, "sites": [["Sc", "4c", 0.2354, 0.25, 0.1852], ["Ir", "4c", 0.0885, 0.25, 0.902], ["Si", "4c", 0.2317, 0.25, 0.4744], ["Si", "4c", 0.4611, 0.25, 0.8399]], "relaxed_in": "r²SCAN", "starting_structure": "a calculated one from the Alexandria database"}, "values": {"sites": {"Ir": {"isomer_shift_mm_per_s": -0.08, "quadrupole_splitting_mm_per_s": -2.15, "Vzz_1e21_V_per_m2": -13.5, "asymmetry": 0.43, "Vzz_axis": "at 58° to its shortest bond (to Si)"}}}, "ground_state": {"method": "r²SCAN", "program": "dft", "energy_above_hull_meV_per_atom": 6, "magnetic_order": "none"}, "notes_on_the_results": {"notes": ["The parameters are for atoms at rest. Velocities are for the γ ray of 73 keV. The splitting has the sign of eQVzz, for the ground level's tabulated quadrupole moment Q of +751 mb (Stone, IAEA, INDC(NDS)-0833, 2021).", "By Löwdin's projections in the DFT code, Ir's d orbitals hold 8.14 electrons, and dxy + dx²−y² − (dxz + dyz)/2 − dz² is −0.05, with z along the axis of Vzz. These counts move charge from anions to cations, so they compare only between sites with like neighbours, and to about 0.03 electron. A positive imbalance makes Vzz more positive, but uneven p orbitals, which aren't counted, often outweigh it.", "The isomer shift is against Ir metal, from the density at the nucleus by a straight line that is fitted to the measured shifts of 7 sites. So few sites make the known error itself unsure, and five of them are complex ions, which we calculated in salts of our own choice."]}, "run_times": {"this_property": ["r²SCAN single point with electric field gradients (16 atoms, 770 k-points): 2.5 min on 4 vCPUs (Intel Xeon).", "r²SCAN single point with electric field gradients on a coarser k-mesh as a check (16 atoms, 360 k-points): 43 s on 4 vCPUs (Intel Xeon).", "r²SCAN single point (16 atoms, 360 k-points): 11 s on 16 vCPUs (AMD EPYC).", "Together these used 16 vCPU-minutes."]}}